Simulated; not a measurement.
{"formula": "MgRh3Ge7", "space_group": "R-3c", "property": "Bader charges", "method": {"name": "r²SCAN, with Bader's analysis of the density", "program": "our DFT code", "known_error": "In our tests on over 100 crystals, our DFT code's and VASP's mean charges of an element differed by 0.01 e in the median, and by about 0.3 e at most, in perchlorates, where our DFT code's match a calculation with all the electrons."}, "notes": ["Sites are numbered by element in the order of the structure's list, and are given only where an element's atoms differ by 0.05 e or more.", "A Bader charge is not an oxidation state: in a salt it's usually smaller, and in an alloy it also counts how the atoms share the space.", "Our own script averages the atoms' charges, and gives any maximum of the density on a bond between two like atoms of a non-metal or metalloid to those atoms.", "Electrons between the atoms, as in an electride, count as an atom's unless the density has a maximum there."], "values": {"mean_charges_e": {"Mg": 1.67, "Rh": -0.82, "Ge": 0.11}, "charges_of_unlike_sites_e": {"Ge1": 0.22, "Ge2": 0.09}, "mean_basin_volumes_Å3": {"Mg": 6.8, "Rh": 19.8, "Ge": 16.5}}, "structure": {"cell": {"a": 7.807, "c": 20.629}, "sites": [["Mg", "6b", 0, 0, 0], ["Rh", "18e", 0.3226, 0, 0.25], ["Ge", "6a", 0, 0, 0.25], ["Ge", "36f", 0.0136, 0.2085, 0.1363]], "relaxed_in": "r²SCAN", "starting_structure": "a calculated one from the Alexandria database"}, "ground_state": {"method": "r²SCAN", "program": "our DFT code", "energy_above_hull_meV_per_atom": 88, "magnetic_order": "none"}, "run_times": {"this_property": ["Our DFT code, r²SCAN single point with Bader charges (22 atoms, 320 k-points): 50 s on 16 vCPUs (Intel Xeon)."]}}